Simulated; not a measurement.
{"formula": "RbPbI3", "space_group": "Pnma", "property": "infrared spectrum", "method": {"name": "r²SCAN+rVV10, from the harmonic vibrations at Γ and the Born charges, with the response to a field in r²SCAN", "program": "dft", "known_error": "In our tests of r²SCAN on 200 measured infrared and Raman lines of 41 crystals, half of the frequencies were within 1.6% and nine in ten within 7%, soft ones worst, but no intensity was compared with a measurement."}, "notes": ["By symmetry, the optical modes are 10Ag + 5B1g + 10B2g + 5B3g, seen in Raman spectra alone; 9B1u + 4B2u + 9B3u, seen in infrared spectra alone; and 5Au, seen in neither.", "Only a few kinds of bond are examined in naming a mode's motion, so it may also stretch others.", "The lines are at their harmonic, transverse frequencies. Stability away from Γ wasn't calculated. Intensities are areas, averaged over directions and for a mole of the formula as it's written. A relative one has the largest as 100, and is null where symmetry forbids the line. Brackets give the direction of the field that is absorbed. Only the main shares of the kinetic energy are given.", "The values leave out spin–orbit coupling.", "The remaining notes are on the crystal's structure and ground state.", "Without spin–orbit coupling, the gap in r²SCAN+rVV10 of a halide of Tl or Pb is typically about 10% too narrow.", "With spin–orbit coupling a gap in r²SCAN+rVV10 is usually too narrow, so it needn't be nearer the real one than the gap without."], "caution": "Some of these results are doubtful; see the notes after them.", "values": {"infrared_active_lines": 22, "strongest_line_cm-1": 59, "its_intensity_km_per_mol": 111, "total_intensity_km_per_mol": 420, "highest_polar_longitudinal_frequency_cm-1": 124, "lines": [{"frequency_cm-1": 16, "symmetry": "Ag", "relative_intensity": null, "raman_active": true, "kinetic_energy": "I 57%, Rb 26%, Pb 17%"}, {"frequency_cm-1": 19, "symmetry": "B1u (∥ c)", "relative_intensity": 0, "raman_active": false, "kinetic_energy": "I 59%, Pb 39%"}, {"frequency_cm-1": 20, "symmetry": "Au", "relative_intensity": null, "raman_active": false, "kinetic_energy": "Pb 51%, I 47%"}, {"frequency_cm-1": 24, "symmetry": "B2g", "relative_intensity": null, "raman_active": true, "kinetic_energy": "I 63%, Pb 34%"}, {"frequency_cm-1": 25, "symmetry": "B3u (∥ a)", "relative_intensity": 3, "raman_active": false, "kinetic_energy": "I 66%, Rb 24%"}, {"frequency_cm-1": 28, "symmetry": "B1g", "relative_intensity": null, "raman_active": true, "kinetic_energy": "I 52%, Pb 35%"}, {"frequency_cm-1": 30, "symmetry": "Ag", "relative_intensity": null, "raman_active": true, "kinetic_energy": "I 55%, Rb 27%, Pb 18%"}, {"frequency_cm-1": 31, "symmetry": "B3g", "relative_intensity": null, "raman_active": true, "kinetic_energy": "Pb 72%, I 27%"}, {"frequency_cm-1": 32, "symmetry": "B1g", "relative_intensity": null, "raman_active": true, "kinetic_energy": "I 39%, Pb 35%, Rb 27%"}, {"frequency_cm-1": 36, "symmetry": "B2u (∥ b)", "relative_intensity": 4, "raman_active": false, "kinetic_energy": "I 47%, Pb 28%, Rb 25%"}, {"frequency_cm-1": 36, "symmetry": "B3u (∥ a)", "relative_intensity": 1, "raman_active": false, "kinetic_energy": "I 53%, Pb 42%"}, {"frequency_cm-1": 37, "symmetry": "Ag", "relative_intensity": null, "raman_active": true, "kinetic_energy": "I 60%, Pb 38%"}, {"frequency_cm-1": 37, "symmetry": "B1u (∥ c)", "relative_intensity": 0, "raman_active": false, "kinetic_energy": "I 82%"}, {"frequency_cm-1": 39, "symmetry": "B3u (∥ a)", "relative_intensity": 0, "raman_active": false, "kinetic_energy": "I 62%, Rb 28%"}, {"frequency_cm-1": 41, "symmetry": "B2g", "relative_intensity": null, "raman_active": true, "kinetic_energy": "Pb 49%, I 33%, Rb 18%"}, {"frequency_cm-1": 46, "symmetry": "B2g", "relative_intensity": null, "raman_active": true, "kinetic_energy": "I 78%, Rb 19%"}, {"frequency_cm-1": 46, "symmetry": "Au", "relative_intensity": null, "raman_active": false, "kinetic_energy": "I 97%"}, {"frequency_cm-1": 46, "symmetry": "B3g", "relative_intensity": null, "raman_active": true, "kinetic_energy": "I 98%"}, {"frequency_cm-1": 50, "symmetry": "B2g", "relative_intensity": null, "raman_active": true, "kinetic_energy": "I 77%, Pb 19%"}, {"frequency_cm-1": 50, "symmetry": "Ag", "relative_intensity": null, "raman_active": true, "kinetic_energy": "I 70%, Pb 28%"}, {"frequency_cm-1": 52, "symmetry": "Au", "relative_intensity": null, "raman_active": false, "kinetic_energy": "Rb 71%, Pb 19%"}, {"frequency_cm-1": 53, "symmetry": "B1u (∥ c)", "relative_intensity": 9, "raman_active": false, "kinetic_energy": "I 53%, Rb 38%"}, {"frequency_cm-1": 54, "symmetry": "B3g", "relative_intensity": null, "raman_active": true, "kinetic_energy": "Rb 93%"}, {"frequency_cm-1": 57, "symmetry": "Ag", "relative_intensity": null, "raman_active": true, "kinetic_energy": "Rb 54%, I 42%"}, {"frequency_cm-1": 58, "symmetry": "B1u (∥ c)", "relative_intensity": 3, "raman_active": false, "kinetic_energy": "I 51%, Rb 48%"}, {"frequency_cm-1": 59, "symmetry": "B2u (∥ b)", "relative_intensity": 100, "raman_active": false, "kinetic_energy": "I 61%, Pb 37%", "motion": "stretches Pb–I"}, {"frequency_cm-1": 61, "symmetry": "B2g", "relative_intensity": null, "raman_active": true, "kinetic_energy": "Rb 67%, I 28%"}, {"frequency_cm-1": 61, "symmetry": "Au", "relative_intensity": null, "raman_active": false, "kinetic_energy": "I 48%, Pb 28%, Rb 24%", "motion": "stretches Pb–I"}, {"frequency_cm-1": 63, "symmetry": "B1g", "relative_intensity": null, "raman_active": true, "kinetic_energy": "I 43%, Rb 40%, Pb 17%", "motion": "stretches Pb–I"}, {"frequency_cm-1": 64, "symmetry": "B3u (∥ a)", "relative_intensity": 8, "raman_active": false, "kinetic_energy": "Rb 51%, I 47%"}, {"frequency_cm-1": 64, "symmetry": "B2u (∥ b)", "relative_intensity": 61, "raman_active": false, "kinetic_energy": "Rb 55%, I 40%"}, {"frequency_cm-1": 65, "symmetry": "B1u (∥ c)", "relative_intensity": 19, "raman_active": false, "kinetic_energy": "Rb 71%, I 25%"}, {"frequency_cm-1": 66, "symmetry": "Ag", "relative_intensity": null, "raman_active": true, "kinetic_energy": "I 54%, Rb 46%"}, {"frequency_cm-1": 66, "symmetry": "B3g", "relative_intensity": null, "raman_active": true, "kinetic_energy": "I 76%, Pb 23%", "motion": "stretches Pb–I"}, {"frequency_cm-1": 67, "symmetry": "B2g", "relative_intensity": null, "raman_active": true, "kinetic_energy": "I 55%, Rb 41%"}, {"frequency_cm-1": 67, "symmetry": "B3u (∥ a)", "relative_intensity": 21, "raman_active": false, "kinetic_energy": "Rb 70%, I 30%"}, {"frequency_cm-1": 68, "symmetry": "B1g", "relative_intensity": null, "raman_active": true, "kinetic_energy": "I 70%, Rb 18%", "motion": "stretches Pb–I"}, {"frequency_cm-1": 71, "symmetry": "B2g", "relative_intensity": null, "raman_active": true, "kinetic_energy": "I 61%, Rb 31%", "motion": "stretches Pb–I"}, {"frequency_cm-1": 74, "symmetry": "Ag", "relative_intensity": null, "raman_active": true, "kinetic_energy": "I 47%, Rb 40%", "motion": "stretches Pb–I"}, {"frequency_cm-1": 76, "symmetry": "B3u (∥ a)", "relative_intensity": 23, "raman_active": false, "kinetic_energy": "I 79%, Pb 19%", "motion": "stretches Pb–I"}, {"frequency_cm-1": 80, "symmetry": "B1u (∥ c)", "relative_intensity": 14, "raman_active": false, "kinetic_energy": "I 63%, Pb 22%", "motion": "stretches Pb–I"}, {"frequency_cm-1": 81, "symmetry": "Au", "relative_intensity": null, "raman_active": false, "kinetic_energy": "I 97%", "motion": "stretches Pb–I"}, {"frequency_cm-1": 81, "symmetry": "B2u (∥ b)", "relative_intensity": 3, "raman_active": false, "kinetic_energy": "I 95%", "motion": "stretches Pb–I"}, {"frequency_cm-1": 85, "symmetry": "B1g", "relative_intensity": null, "raman_active": true, "kinetic_energy": "I 95%", "motion": "stretches Pb–I"}, {"frequency_cm-1": 86, "symmetry": "B3g", "relative_intensity": null, "raman_active": true, "kinetic_energy": "I 96%", "motion": "stretches Pb–I"}, {"frequency_cm-1": 88, "symmetry": "B1u (∥ c)", "relative_intensity": 12, "raman_active": false, "kinetic_energy": "I 92%", "motion": "stretches Pb–I"}, {"frequency_cm-1": 88, "symmetry": "B3u (∥ a)", "relative_intensity": 20, "raman_active": false, "kinetic_energy": "I 72%, Pb 23%", "motion": "stretches Pb–I"}, {"frequency_cm-1": 89, "symmetry": "Ag", "relative_intensity": null, "raman_active": true, "kinetic_energy": "I 83%, Pb 16%", "motion": "stretches Pb–I"}, {"frequency_cm-1": 93, "symmetry": "B2g", "relative_intensity": null, "raman_active": true, "kinetic_energy": "I 88%", "motion": "stretches Pb–I"}, {"frequency_cm-1": 93, "symmetry": "B3u (∥ a)", "relative_intensity": 22, "raman_active": false, "kinetic_energy": "I 82%, Pb 17%", "motion": "stretches Pb–I"}, {"frequency_cm-1": 100, "symmetry": "B1u (∥ c)", "relative_intensity": 34, "raman_active": false, "kinetic_energy": "Pb 58%, I 41%", "motion": "stretches Pb–I"}, {"frequency_cm-1": 103, "symmetry": "B2g", "relative_intensity": null, "raman_active": true, "kinetic_energy": "I 57%, Pb 38%", "motion": "stretches Pb–I"}, {"frequency_cm-1": 103, "symmetry": "Ag", "relative_intensity": null, "raman_active": true, "kinetic_energy": "I 58%, Pb 41%", "motion": "stretches Pb–I"}, {"frequency_cm-1": 105, "symmetry": "B1u (∥ c)", "relative_intensity": 21, "raman_active": false, "kinetic_energy": "I 77%, Pb 22%", "motion": "stretches Pb–I"}, {"frequency_cm-1": 109, "symmetry": "Ag", "relative_intensity": null, "raman_active": true, "kinetic_energy": "I 74%, Pb 26%", "motion": "stretches Pb–I"}, {"frequency_cm-1": 119, "symmetry": "B2g", "relative_intensity": null, "raman_active": true, "kinetic_energy": "I 60%, Pb 37%", "motion": "stretches Pb–I"}, {"frequency_cm-1": 123, "symmetry": "B3u (∥ a)", "relative_intensity": 0, "raman_active": false, "kinetic_energy": "I 52%, Pb 46%", "motion": "stretches Pb–I"}]}, "structure": {"cell": {"a": 10.233, "b": 4.769, "c": 17.35}, "sites": [["Rb", "4c", 0.0866, 0.25, 0.1748], ["Pb", "4c", 0.3342, 0.25, 0.9412], ["I", "4c", 0.1917, 0.25, 0.7847], ["I", "4c", 0.3429, 0.25, 0.5104], ["I", "4c", 0.4722, 0.25, 0.1165]], "relaxed_in": "r²SCAN+rVV10", "starting_structure": "a calculated one from the Materials Project"}, "ground_state": {"method": "r²SCAN+rVV10", "program": "dft", "energy_above_hull_meV_per_atom": 0, "magnetic_order": "none"}, "notes_on_the_results": {"notes": ["The Born charges, as means over directions and each element's atoms, are 1.34 for Rb, 3.31 for Pb and −1.55 for I. A line's dipole needn't follow from the mean Born charges, since their principal values run from 2.39 to 4.26 for Pb and from −2.52 to −0.65 for I.", "The lowest vibration at Γ, at 16 cm⁻¹, is too near zero to tell whether the crystal would distort.", "The remaining notes are on the crystal's structure and ground state.", "The ground state's band edges weren't searched for again with spin–orbit coupling, so its gap with that may be too wide."]}, "run_times": {"this_property": ["r²SCAN+rVV10 finite-difference Γ-point phonons with their ground state (20 atoms, 20 k-points): 1.8 min on 16 vCPUs (AMD EPYC).", "r²SCAN DFPT permittivity and Born charges with their ground state (20 atoms, 20 k-points, further k-points of its own for the field's response): 63 s on 16 vCPUs (AMD EPYC).", "Together these used 45 vCPU-minutes."]}}